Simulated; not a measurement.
{"step": "N2H4* → 2 NH2*", "covered_by": "F*, 14 in the cell, or 13.6 a nm²", "face": "Ir(111)", "about": "Part of a network of reactions for the thermal atomic layer deposition of Ir on itself. The slab was cut from the crystal at rev-vdW-DF2's lattice (a = 3.859 Å), and is 11.1 Å thick, with its lowest 67% of atoms held. In rev-vdW-DF2's tests of this slab with Cl, CO and an adatom, a finer k-mesh than the energies' moved an energy of adsorption by up to 0.02 eV (1.0%), a wider cell (where the site was the same) by 0.05 eV (2.3%), and more held layers by 0.06 eV (2.9%), where the percentages are of those energies' mean size.", "method": "Plane-wave PAW DFT in our DFT code. rev-vdW-DF2 made the structures and vibrations, from starts that learned potentials proposed, and r²SCAN+rVV10, optB88-vdW and RPBE are single points on those structures. optB88-vdW is close kin to rev-vdW-DF2, so their agreement shows little. RPBE has no dispersion, so it binds large fragments too weakly, to the slab and to each other. A star marks what is adsorbed. Energies are electronic, with no zero-point energy unless they say so. PET-MAD ran with D3 dispersion. The slab is Ir96, with its lowest 64 atoms held, in a cell of 1.03 nm² by 27.5 Å, with a dipole correction. Its k-mesh is 2×2 shifted for structures and 3×3 shifted for energies, which are extrapolated from a Gaussian smearing of 0.2 eV. Each energy had a search for lower electronic states. rev-vdW-DF2's also tested for a magnet, and the other methods have spin only where it found one. In a bond or a structure the slab's atoms are marked (s) and the layer's (l), and z is from the slab's highest atom under the layer alone. Atoms count as bonded within 1.22 times the sum of their covalent radii plus 0.1 Å, and hollows of different stacking aren't told apart. Wavenumbers are with the slab held still, so by the reduced mass the stretch of a bond to one of its atoms is too low, by up to about half where that atom is much the lighter. The layer is held still too, so the stretch of a heavy atom's bond to one of its light atoms can be several times too low. The layer's copies are spectators, and whatever the equation names is added to them. Every structure has that same count, which stay whole on the slab but are arranged anew, and its energy is taken against the layer alone, as its own search arranged it, which needn't be the lowest way. What is added can squeeze the spectators into the rest of a small cell, which can cost more than on a wide face at this coverage. Only a metal atom that is added, bare or in a complex, may bond to spectators, and not if one of its ligands is their like. Any other bond to one counts as another species, and so as another step. Whether such a layer would form, or last at a process's temperature, isn't tested here. Each reactant and product is at its lowest found, in a cell of its own with the whole layer.", "the_layer_alone_in_rev-vdW-DF2": {"copies_by_their_bonds": {"F to 1 Ir": 14}}, "search": "The learned potential PET-MAD began 18 scans and 40 guesses with the bonds half made, tried tops in 64 further arrangements of the spectators, and refined the lowest. DFT tried 1 of its lowest paths, and a lower one may exist. Moves between sites, of the spectators too, are taken to be faster than the step.", "known_errors": ["Against 15 barriers of small molecules on Ru, Rh, Ir and NiAl, derived from measurements (three are those of functionals that match molecular beams, one of them RPBE), the mean absolute error was 0.41 eV (46% of the mean size) in rev-vdW-DF2, 0.50 (55%) in r²SCAN+rVV10, 0.35 (39%) in optB88-vdW and 0.16 (18%) in RPBE. On average rev-vdW-DF2 put the 7 from the gas 0.56 eV (77%) too low, the 5 splittings on the surface 0.29 eV (31%) too low and the 3 recombinations 0.28 eV (22%) too high. In rev-vdW-DF2, 29 differences between them of over 0.2 eV (0.87 on average) were 58% off, and 86% had the right sign. So rev-vdW-DF2 missed our pass mark (0.2 eV and 25%, with differences under 50% off and 85% right in sign). RPBE met it. Trends between faces are barely tested. No measured case had a halogen, a precursor or a large ligand, or was on Mo or a silicide.", "That check is of clean faces. Among spectators only two values were checked, water's binding among O on Ru and CO's barrier to burning among O on Rh (with 0.44 of a layer, against the measured 0.5), and the mean absolute error was 0.18 eV (20% of the mean size) in rev-vdW-DF2, 0.33 (37%) in r²SCAN+rVV10, 0.18 (21%) in optB88-vdW and 0.27 (30%) in RPBE. These are too few for a pass.", "A lower arrangement may exist. A fragment that is no step's reactant has seldom had such a start.", "Of 161 random states and tops on covered faces, a search twice as long from another seed found one lower by over 0.1 eV for 29 (18%), by 1.12 eV at most, and only a higher one for 25. It found one for 1 of the 2 that had none.", "In 14 random cases with no spin in the narrower cells, VASP's r²SCAN+rVV10 gave the saddles' heights over their two ends within 0.008 eV of this program's on average (1.0% of their mean size), and 0.04 eV at worst."], "outcome": "On the lowest proposed path DFT found no saddle, and its products relaxed straight back to the reactants. The path may rise further, so the barrier is a lower bound for it. The top is no stationary point: DFT relaxed it with its reacting coordinates held where PET-MAD's path was highest, and with springs on any other bond within the adsorbate that was about to part.", "top_above_the_reactants_eV": {"covered": {"rev-vdW-DF2": 0.84, "r²SCAN+rVV10": 0.99, "optB88-vdW": 0.81, "RPBE": 0.87, "range": "0.18 eV, 21% of their mean size (0.18 eV without RPBE)"}, "clean": {"rev-vdW-DF2": 0.23, "r²SCAN+rVV10": 0.32, "optB88-vdW": 0.18, "RPBE": 0.2}}, "top_above_the_free_molecule_eV": {"covered": {"rev-vdW-DF2": -3.69, "r²SCAN+rVV10": -4.06, "optB88-vdW": -3.72, "RPBE": -2.23, "range": "1.83 eV, 53% of their mean size (0.37 eV without RPBE)", "signs": "agree"}, "clean": {"rev-vdW-DF2": -1.5, "r²SCAN+rVV10": -1.67, "optB88-vdW": -1.46, "RPBE": -0.54}}, "top_above_the_products_eV": {"covered": {"rev-vdW-DF2": 0.7, "r²SCAN+rVV10": 0.79, "optB88-vdW": 0.6, "RPBE": 0.59, "range": "0.20 eV, 30% of their mean size (0.19 eV without RPBE)"}, "clean": {"rev-vdW-DF2": 1.4, "r²SCAN+rVV10": 1.59, "optB88-vdW": 1.36, "RPBE": 1.32}}, "reaction_energy_eV": {"covered": {"rev-vdW-DF2": 0.14, "r²SCAN+rVV10": 0.2, "optB88-vdW": 0.21, "RPBE": 0.28, "range": "0.14 eV, 67% of their mean size (0.07 eV without RPBE)", "signs": "agree"}, "clean": {"rev-vdW-DF2": -1.17, "r²SCAN+rVV10": -1.27, "optB88-vdW": -1.18, "RPBE": -1.12}}, "rates": {"about": "By transition-state theory, at kT/h over the highest in free energy of the top and the two sides, with no tunnelling, diffusion or count of equivalent paths. Where two fragments meet, a constant is per site, and is to be multiplied by both coverages. The adsorbate's atoms vibrate harmonically on a rigid slab, with imaginary modes and those under 50 cm⁻¹ raised to that, which understates the entropy of what is loosely bound. They leave out the layer's own vibrations and the entropy of its arrangements.", "°C": [200, 300, 400], "forward": {"rev-vdW-DF2_zero_point_change_to_the_top_eV": -0.16, "rev-vdW-DF2_prefactor_over_the_top_at_300_°C_per_s": "2.0e+13", "log10_rate_constant_per_s": {"rev-vdW-DF2": [5.9, 7.3, 8.3], "r²SCAN+rVV10": [4.3, 6.0, 7.2], "optB88-vdW": [6.3, 7.6, 8.6], "RPBE": [5.6, 7.1, 8.1], "range": [2.0, 1.6, 1.4], "range_without_RPBE": [2.0, 1.6, 1.4]}}, "backward": {"rev-vdW-DF2_zero_point_change_to_the_top_eV": -0.09, "rev-vdW-DF2_prefactor_over_the_top_at_300_°C_per_s": "2.7e+13", "log10_rate_constant_per_s": {"rev-vdW-DF2": [6.8, 8.0, 8.9], "r²SCAN+rVV10": [5.7, 7.2, 8.2], "optB88-vdW": [7.9, 8.9, 9.7], "RPBE": [7.9, 9.0, 9.7], "range": [2.2, 1.8, 1.5], "range_without_RPBE": [2.2, 1.7, 1.5]}}, "from_the_gas": {"about": "Of an ideal gas that is trapped at every collision, and then either leaves or takes this step, on 15 sites a nm². It assumes a free way to where the path begins, which may be a ready hole in the layer, so the real chance may be orders of magnitude lower.", "collisions_per_site_and_s_at_10_Pa": [14000.0, 13000.0, 12000.0], "log10_chance_per_collision_if_the_way_in_is_free": {"rev-vdW-DF2": [0.0, 0.0, 0.0], "r²SCAN+rVV10": [0.0, 0.0, 0.0], "optB88-vdW": [0.0, 0.0, 0.0], "RPBE": [0.0, 0.0, 0.0], "range": [0.0, 0.0, 0.0], "range_without_RPBE": [0.0, 0.0, 0.0]}}}, "in_rev-vdW-DF2": {"apart": {"N2H4*": "N to 1 Ir (×2)", "NH2*": "N to 2 Ir"}, "along_the_path": {"before": {"eV_against_the_top_on_the_structures_mesh": -0.84, "parting_N1–N4_Å": 1.48, "bonded": "N to 1 Ir (×2)"}, "top": {"eV_against_the_top_on_the_structures_mesh": 0.0, "parting_N1–N4_Å": 2.31, "bonded": "N to 1 Ir (×2)"}}, "at_the_top": {"bonds_to_the_slab_Å": {"N1–Ir(s)": [1.93], "N4–Ir(s)": [1.93]}, "own_bonds_Å": {"N1–H2": 1.03, "N1–H3": 1.03, "N4–H5": 1.03, "N4–H6": 1.03}, "bader_charge_e": 0.28, "bader_charges_e": {"N1": -0.81, "H2": 0.47, "H3": 0.47, "N4": -0.81, "H5": 0.47, "H6": 0.47}, "work_function_eV": {"the_layer_alone": 8.56, "with_it": 7.51}, "wavenumbers_cm-1": "174i 256 277 283 451 475 575 581 651 717 872 884 1425 1441 3245 3254 3393 3396", "to_the_nearest_spectators_Å": ["H2–F(l) 2.09", "H6–F(l) 2.10", "H5–F(l) 2.10"], "structure_Å": "N1 0.00 0.00 1.97; H2 0.18 0.88 2.48; H3 0.15 -0.88 2.48; N4 -2.31 0.00 1.97; H5 -2.47 0.88 2.48; H6 -2.47 -0.88 2.48; Ir(s) 0.18 0.00 0.05; Ir(s) -2.49 0.00 0.05; F(l) 1.55 2.34 1.90; F(l) -3.86 -2.35 1.90; F(l) -3.86 2.34 1.90"}}, "doubts": ["The barrier to getting through the layer from the gas has no estimate here, and may be what limits this step."], "run_times": ["a search for a fragment's layers with the learned potential PET-MAD (118 atoms): 2,085 s on 16 vCPUs (AMD EPYC).", "anneals by molecular dynamics, and relaxations with a learned potential, and not DFT (110 atoms): 94 s on one shared H100.", "relaxations with a learned potential, and not DFT (110 atoms): 1 s on one shared H100.", "rev-vdW-DF2 relaxation of a slab in our DFT code, 4 runs (110 atoms): 66 to 93 s each on 16 vCPUs (AMD EPYC).", "rev-vdW-DF2 single point on a slab in our DFT code, with a search for lower electronic states, 3 runs (110 to 116 atoms): 64 to 975 s each on 16 vCPUs (AMD EPYC, Intel Xeon).", "a search for a fragment's poses with the learned potential PET-MAD (102 atoms): 273 s on 16 vCPUs (AMD EPYC).", "a search for a step's saddles with the learned potential PET-MAD, 2 runs (102 to 116 atoms): 849 to 1,868 s each on 16 vCPUs (AMD EPYC).", "a search for a fragment's poses among spectators with the learned potential PET-MAD (116 atoms): 526 s on 16 vCPUs (Intel Xeon).", "rev-vdW-DF2 search for a saddle and its ends in our DFT code, with the learned potential PET-MAD choosing the steps (116 atoms): 674 s on 16 vCPUs (Intel Xeon).", "r²SCAN+rVV10 single point on a slab in our DFT code, with a search for lower electronic states, 2 runs (110 to 116 atoms): 309 to 316 s each on 16 vCPUs (AMD EPYC).", "optB88-vdW single point on a slab in our DFT code, with a search for lower electronic states, 2 runs (110 to 116 atoms): 61 to 105 s each on 16 vCPUs (AMD EPYC, Intel Xeon).", "RPBE single point on a slab in our DFT code, with a search for lower electronic states, 2 runs (110 to 116 atoms): 54 to 182 s each on 16 vCPUs (AMD EPYC).", "rev-vdW-DF2 force constants of an adsorbate by finite differences in our DFT code (116 atoms): 1,428 s on 16 vCPUs (Intel Xeon)."]}